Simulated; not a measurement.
{"material": "amorphous Hf₆₉Sc₁₆Ti₁₅ oxide", "nominal_atomic_percent": {"Hf": 23.63, "O": 65.75, "Sc": 5.48, "Ti": 5.14}, "how_its_cells_were_made": "The learned potential PET-MAD-S 1.6 cooled 6 melts of about 102 atoms (starting temperature 4100 to 4500 K) at 94 to 300 K/ps, with its pressure corrected to DFT's, to 45% of their starting temperature, and then to 300 K in a few ps. VASP, in r²SCAN+rVV10 without spin, then relaxed each glass's atoms and volume at 0 K. Springs kept the hot anions from pairing. So fast a quench leaves more disorder than a real glass has, and the composition may really crystallise or unmix.", "cell": "Number 3 of 6. One cell's values scatter about the glass's.", "atoms_in_the_cell": {"Hf": 24, "O": 66, "Sc": 4, "Ti": 6}, "structure": {"method": "A learned potential's quench, last relaxed in r²SCAN+rVV10 by our DFT code.", "cubic_cell_side_angstrom": 10.716, "positions_angstrom": {"Hf": [[2.8, 9.47, 0.84], [8.81, 9.18, 8.76], [1.74, 3.09, 3.85], [10.27, 0.13, 1.55], [8.15, 3.88, 6.89], [9.32, 9.5, 5.58], [0.05, 7.42, 10.69], [8.25, 1.6, 9.73], [7.87, 1.23, 4.26], [10.57, 3.73, 0.59], [2.87, 0.43, 6.71], [7.56, 6.37, 3.55], [0.43, 7.59, 3.3], [6.26, 8.75, 5.48], [4.49, 0.81, 3.75], [4.66, 3.87, 2.69], [8.01, 5.73, 0.25], [5.86, 1.28, 7.3], [3.74, 8.35, 3.77], [5.07, 5.61, 5.44], [10.46, 1.56, 6.84], [2.5, 1.53, 9.76], [1.03, 8.4, 7.33], [5.29, 9.11, 8.87]], "O": [[5.36, 9.72, 3.98], [8.43, 3.66, 10.63], [6.38, 5.5, 9.79], [8.98, 10.4, 10.47], [3.44, 4.47, 4.32], [1.43, 1.35, 8.01], [6.04, 4.79, 3.8], [10.4, 9.45, 3.84], [2.37, 6.76, 3.43], [6.18, 4.7, 6.97], [7.18, 2.24, 6.03], [2.7, 9.41, 7.67], [3.58, 5.12, 6.8], [6.46, 2.75, 8.79], [8.04, 8.14, 4.62], [3.72, 7.34, 5.5], [9.73, 1.87, 0.71], [3.87, 10.25, 10.0], [1.68, 6.53, 7.77], [1.88, 9.24, 2.75], [8.67, 7.68, 10.31], [3.95, 7.88, 1.78], [6.99, 1.53, 0.54], [0.72, 10.19, 6.16], [9.69, 0.81, 5.05], [0.83, 4.63, 4.81], [8.24, 5.02, 5.12], [0.79, 1.11, 2.92], [6.2, 9.35, 0.06], [4.53, 1.38, 5.67], [3.85, 4.55, 9.44], [9.32, 0.07, 7.62], [8.41, 0.03, 2.54], [4.26, 2.22, 10.64], [9.25, 2.61, 8.2], [4.11, 10.63, 1.9], [0.15, 8.71, 9.15], [10.22, 8.69, 1.46], [3.43, 4.89, 1.52], [10.06, 5.54, 10.48], [1.4, 3.06, 10.34], [2.18, 7.66, 10.68], [5.22, 9.92, 6.99], [0.35, 3.74, 2.52], [9.58, 8.25, 7.08], [9.84, 3.29, 5.86], [6.22, 6.98, 6.39], [2.96, 10.24, 4.7], [1.59, 1.7, 5.34], [7.06, 8.21, 8.32], [4.6, 7.22, 8.63], [0.89, 7.63, 5.35], [5.94, 3.99, 1.1], [3.37, 2.3, 2.93], [6.86, 0.2, 8.77], [5.64, 7.23, 4.0], [7.47, 10.38, 5.64], [8.33, 4.9, 2.13], [9.71, 6.29, 3.64], [6.09, 1.93, 3.18], [0.83, 6.39, 1.61], [1.44, 0.19, 0.31], [7.39, 7.18, 1.71], [8.38, 5.57, 8.05], [3.97, 1.42, 8.14], [8.75, 2.81, 3.51]], "Sc": [[7.85, 9.02, 1.1], [7.66, 2.99, 1.76], [5.35, 0.5, 0.44], [2.11, 5.98, 5.53]], "Ti": [[9.71, 4.37, 4.19], [3.34, 5.94, 8.37], [2.7, 6.5, 1.54], [1.12, 10.61, 4.24], [5.35, 3.7, 10.02], [6.75, 6.23, 8.05]]}}, "density": {"method": "The volume that VASP's r²SCAN+rVV10 gave after the learned potential's quench.", "known_error": "It was 4% from the measured density (root mean square) in 45 oxide glasses and dense films.", "g_per_cm3": 7.84}, "thermal_conductivity": {"method": "Calculated by the harmonic theory of Allen and Feldman, in r²SCAN+rVV10 without spin, by our plane-wave PAW DFT code. That relaxed the cell's atoms again at its volume, to 0.003 eV/Å, and found its force constants by perturbation theory, at 500 eV and Γ. They were interpolated to 4×4×4 wavevectors, with the long-ranged forces of the Born charges. A mode's diffusivity sums its couplings to the others by the heat flux, and we gave that sum's delta function a Gaussian's standard deviation of 1.2 meV, which is four spacings of the lower half of the modes. The modes have Bose–Einstein statistics, and the structure is frozen at every temperature. Anharmonicity, the long free paths of sound waves, any electrons' heat and a film's interfaces are left out.", "known_error": "It usually reads low, and it failed its check on films. For about 55 bulk oxide glasses at room temperature, it gave a median 0.8 of the measured value, and 0.65 to 1.1 for eight in ten. About a quarter of those were measured as diffusivities, which we multiplied by our own heat capacities. For 19 oxide and nitride films the median was 0.8 too, but that range was 0.5 to 1.6, and it predicted the changes between one laboratory's films no better than assuming none. In–Zn and In–Ga–Zn oxides read 0.45 to 0.75, and no oxide of Hf or Zr could be checked. Other temperatures are nearly unchecked, and the cold values can be much lower still, as Si₃N₄'s was at 100 K.", "cautions": ["Some of these results are doubtful; see the notes after them."], "at_300_k_w_per_m_k": 0.836, "along_x_y_and_z_at_300_k_w_per_m_k": [0.885, 0.828, 0.795], "by_temperature_w_per_m_k": {"100 K": 0.385, "150 K": 0.547, "200 K": 0.675, "250 K": 0.769, "300 K": 0.836, "400 K": 0.921, "500 K": 0.968, "600 K": 0.996}, "notes_on_the_results": {"cautions": ["In this cell, some interpolated modes away from Γ are imaginary, and are left out."]}}, "dielectric_response": {"method": "Perturbation theory in r²SCAN+rVV10 by our DFT code, on a shifted 2×2×2 mesh, with the ions' part from the harmonic modes at Γ. One soft mode can dominate that part in a cell.", "known_error": "These weren't themselves checked against measurements. In 356 oxide cells both constants were a median 2% above those of a method in VASP, whose static constant erred by about 25% against measured oxides. That one was 1.6 to 1.8 times too high for five of nine films with much La or Zr, and only 0.4 to 0.6 of the four highest measured constants, those of Nb₂O₅, SrTa₂O₆, LaLuO₃ and a bismuth borate.", "electronic_dielectric_constant": 4.48, "static_dielectric_constant": 20.1, "mean_born_charges_e": {"Hf": 5.01, "O": -2.47, "Sc": 3.84, "Ti": 4.63}}, "notes_on_the_results": {"remarks": ["2 of the 6 melts showed Bragg peaks at first, and ended amorphous only when cooled again, faster."]}, "run_times": ["r²SCAN+rVV10 relaxation, perturbation theory with a field and Allen–Feldman sums in our DFT code (100 atoms): 757 s on 16 vCPUs (AMD EPYC)."]}